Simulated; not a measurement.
{"formula": "Nb3S4", "space_group": "P6_3/m", "property": "Raman spectrum", "method": {"name": "harmonic modes at Γ, from force constants by perturbation theory in r²SCAN", "program": "The DFT code, with our own scripts for the modes and their symmetries", "known_error": "In our tests on 8 metals, half of 23 measured Raman lines were met within 2.1%, but three were 13 to 15% off."}, "notes": ["The lines' areas aren't calculated.", "The k-points can move a metal's low modes far: in our tests a denser mesh raised one by half in one metal, and made a large imaginary one real in another."], "caution": "Some of these results are doubtful; see the notes after them.", "structure": {"cell": {"a": 9.648, "c": 3.385}, "sites": [["Nb", "6h", 0.4852, 0.1117, 0.25], ["S", "2c", "1/3", "2/3", 0.25], ["S", "6h", 0.3461, 0.2882, 0.25]], "relaxed_in": "r²SCAN", "starting_structure": "a calculated one from the Materials Project"}, "values": {"lines_allowed_by_symmetry": 11, "strongest_line_cm-1": null, "strongest_line_percent_of_area": null, "strongest_line_efficiency_1e-9_per_cm_per_sr": null, "total_efficiency_1e-9_per_cm_per_sr": null, "lines": [{"frequency_cm-1": 174, "symmetry": "Ag", "kinetic_energy_and_motion": "Nb 69%, S 31%"}, {"frequency_cm-1": 216, "symmetry": "Ag", "kinetic_energy_and_motion": "Nb 76%, S 24%"}, {"frequency_cm-1": 306, "symmetry": "E2g", "kinetic_energy_and_motion": "S 63%, Nb 37%; stretches Nb–S"}, {"frequency_cm-1": 310, "symmetry": "Ag", "kinetic_energy_and_motion": "S 63%, Nb 37%"}, {"frequency_cm-1": 311, "symmetry": "E1g", "kinetic_energy_and_motion": "S 63%, Nb 37%"}, {"frequency_cm-1": 334, "symmetry": "E2g", "kinetic_energy_and_motion": "S 83%, Nb 17%; stretches Nb–S"}, {"frequency_cm-1": 366, "symmetry": "Ag", "kinetic_energy_and_motion": "S 83%, Nb 17%; stretches Nb–S"}, {"frequency_cm-1": 379, "symmetry": "E2g", "kinetic_energy_and_motion": "S 84%, Nb 16%; stretches Nb–S"}], "other_lines_cm-1": [146, 153, 189], "optical_modes_by_where_symmetry_allows_them": {"Raman": "4Ag + 2E1g + 5E2g", "infrared": "2Au + 4E1u", "neither Raman nor infrared": "3Bg + 4Bu + 2E2u"}}, "ground_state": {"method": "r²SCAN", "program": "dft", "energy_above_hull_meV_per_atom": 0, "magnetic_order": "none"}, "notes_on_the_results": {"notes": ["Of the 11 lines, 8 are described in full.", "In r²SCAN the crystal has no gap, so any laser would be in resonance.", "A separate calculation of its harmonic spectrum, by frozen waves, found no imaginary mode at its own wavevectors."]}, "run_times": {"this_property": ["r²SCAN DFPT Γ-point phonons with their ground state (14 atoms, 375 k-points): 12 min on 16 vCPUs (AMD EPYC)."]}}